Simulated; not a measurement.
{"formula": "ThPb", "space_group": "I4_1/amd", "property": "band gap", "method": {"name": "HSE06, without phonons or spin–orbit coupling", "program": "dft", "known_error": "In our tests HSE06 closed several narrow gaps, of up to 0.3 eV, and an optical one of 0.75 eV. A zero can also be false where the real crystal has a lower symmetry."}, "notes": ["The remaining notes are on the crystal's structure and ground state.", "A real form can lie above another if it is made at high pressure or temperature. DFT can also misrank two forms, as r²SCAN puts rutile above anatase, and hcp Co above bcc."], "structure": {"origin_choice": 2, "cell": {"a": 4.682, "c": 11.233}, "sites": [["Th", "4a", 0, 0.75, 0.125], ["Pb", "4b", 0, 0.25, 0.375]], "relaxed_in": "r²SCAN", "starting_structure": "a calculated one from the Materials Project"}, "values": {"band_gap_eV": 0.0, "band_gap_with_spin_orbit_eV": null}, "ground_state": {"method": "r²SCAN", "program": "dft", "energy_above_hull_meV_per_atom": 131, "band_gap_eV": 0.0, "band_gap_with_spin_orbit_eV": 0.0, "magnetic_order": "none"}, "notes_on_the_results": {"notes": ["HSE06 with spin–orbit coupling wasn't run, since so plain a metal would have no gap with it either.", "The remaining notes are on the crystal's structure and ground state.", "The crystal lies 131 meV per atom above another structure of this formula, one built by analogy with a form of ThGe, in space group Fm-3m."]}, "run_times": {"this_property": ["HSE06 single point with band energies (4 atoms, 147 k-points, bands at 11 k-points): 2.6 min on 16 vCPUs (AMD EPYC)."]}}